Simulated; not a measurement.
{"formula": "Hg3CdS4", "space_group": "I-42m", "property": "lattice thermal conductivity", "of": {"temperature_K": 600}, "method": {"name": "the phonons' Boltzmann equation with three-phonon, four-phonon and isotope scattering, and wave-like tunnelling between branches, on forces from r²SCAN+rVV10", "program": "The DFT code, phono3py 4.13 and FourPhonon 1.3, with our own scripts for the force constants", "known_error": "In our tests near 300 K, some in PBEsol, crystals that were too anharmonic for this method or had imaginary modes came out at 0.3 to 4 times the measured value."}, "notes": ["Hg and Cd are ordered here on sites with like surroundings, over which a real sample may mix them at random. The conductivity is the ordered model's. Scattering by disorder is left out, so the disordered alloy's may be several times lower, above all where it mixes unlike masses.", "An element's sites are numbered in the order in which the structure lists them.", "Wavevectors q are in the reciprocal axes of the conventional cell.", "The values leave out spin–orbit coupling.", "The remaining notes are on the crystal's structure and ground state.", "The ground state's two gaps alone don't show whether spin–orbit coupling has inverted the bands."], "caution": "Some of these results are doubtful; see the notes after them.", "values": {"conductivity_W_per_m_K": null}, "structure": {"cell": {"a": 5.883, "c": 11.767}, "sites": [["Hg", "2a", 0, 0, 0], ["Hg", "4d", 0, 0.5, 0.25], ["Cd", "2b", 0, 0, 0.5], ["S", "8i", 0.2484, 0.2484, 0.3758]], "relaxed_in": "r²SCAN+rVV10", "starting_structure": "a calculated one from the Alexandria database"}, "ground_state": {"method": "r²SCAN+rVV10", "program": "dft", "energy_above_hull_meV_per_atom": 35, "magnetic_order": "none"}, "notes_on_the_results": {"notes": ["The conductivity isn't settled, since in displacements as large as thermal motion's at 600 K the cubic forces are 38.2% of the harmonic ones, and we trust force constants of the lattice at rest only up to 30%. The fitted force constants give no imaginary phonon.", "Its phonons' widths are on average 35.1% of their frequencies, counting none as over 100%, where we trust this perturbation theory only up to 8%. Without four-phonon scattering, whose calculated rates are unsure once they are so high, the mean width would be 11.2%. The solution itself came to 0.33 W/(m K), as a mean over directions. That and the figures below may be far off, and count as no values. In our tests, crystals that were too anharmonic mostly came out at 0.4 to 0.9 times their measured conductivities, but CuI at 4 times. The force constants were fitted to the forces in 140 randomly displaced supercells, without the long-range forces of Born charges, for which the crystal's gap in r²SCAN+rVV10 is too narrow.", "By direction, the solution came to 0.33 W/(m K) in the plane of a and b, and 0.32 along c.", "The heat capacity is 1.60 MJ/(m³ K). In displacements as large as classical thermal motion's, the cubic forces are 38% of the harmonic ones. The strongest bonds set that figure, which says little of a loosely held atom. Over all the modes, most of which carry little heat, the phonons' widths are on average 35.1% of their frequencies, and would be 11.2% without four-phonon scattering. Four-phonon collisions make 61% of the scattering of those that carry the heat.", "Half of the heat is carried by phonons below 56 cm⁻¹, and nine tenths below 228, in a spectrum that reaches 294 and whose widest gap runs from 113 to 188. Half is carried by free paths of over 1.2 nm, in modes that hold 1.7% of the heat capacity. Half is carried by phonons that are faster than 1.5 km/s, and half by those that live longer than 0.67 ps. These medians follow whichever modes still carry the heat, so more scattering can raise them.", "By frequency, in steps of 50 cm⁻¹ from zero, the shares of the heat are 45, 32, 7, 0, 10 and 6%. By branch, counted from the lowest at each wavevector, the first 6 carry 17, 11, 2, 1, 1 and 7%, and the other 18 together 61%.", "These are the 8 modes with the largest shares of the heat on this mesh of 1,210 wavevectors, each with its number of equivalent wavevectors, its frequency, speed and lifetime, and their joint share: branch 1 at q = (1/11, 0, 0), ×4, 8 cm⁻¹, 1.5 km/s, 17 ps, 4.6%; branch 2 at q = (1/11, 0, 0), ×4, 9 cm⁻¹, 1.6 km/s, 10 ps, 3.3%; branch 6 at q = (1/11, 0, 1/5), ×8, 26 cm⁻¹, 2.8 km/s, 1.3 ps, 2.4%; branch 1 at q = (1/11, 1/11, 1/5), ×8, 10 cm⁻¹, 1.1 km/s, 9.3 ps, 2.2%; branch 1 at q = (1/11, 0, 1/5), ×8, 7 cm⁻¹, 0.91 km/s, 10 ps, 1.9%; branch 2 at q = (1/11, 1/11, 1/5), ×8, 11 cm⁻¹, 1.1 km/s, 6.0 ps, 1.5%; branch 9 at q = (2/11, 1/11, 2/5), ×16, 56 cm⁻¹, 2.6 km/s, 0.64 ps, 1.4%; branch 2 at q = (1/11, 1/11, 0), ×4, 12 cm⁻¹, 1.6 km/s, 5.2 ps, 1.4%. The modes nearest Γ also stand for the longer waves that the mesh misses, so their shares, and those of the lowest frequencies, depend on the mesh. The four-phonon rates are sampled at random, so the lifetime and share of a mode that is scattered mostly that way can be far off.", "It would be 98% higher without four-phonon scattering, the same with one isotope of each element, and the same by relaxation times, which treat every collision as resisting the flow. Tunnelling between modes gives 71% of it, or 0.23 W/(m K), which is left out of the shares of the heat above. Our own correction for the longest sound waves, which phono3py's mesh samples poorly, gives 3% of the conductivity. In grains of 100 nm, whose walls scatter every phonon, it is 0.33 W/(m K), or 100% as much. Of the heat in those grains, tunnelling aside, half is carried below 58 cm⁻¹ and nine tenths below 231, and the lowest three branches carry 28%. Tunnelling isn't calculated again for the mean values without four-phonon scattering, with one isotope of each element and in grains, but is held at 0.23 W/(m K).", "By the fitted force constants, the lowest optical mode at Γ is 19 cm⁻¹, moving the atoms mostly perpendicular to c, with 86% of its kinetic energy on Hg (43% on Hg2 and 43% on Hg1); and the lowest mode of the waves that double the cell, at the zone-boundary point q = (0, 0, 1), is 16 cm⁻¹, moving the atoms mostly perpendicular to c, with 94% of its kinetic energy on Hg (57% on Hg1 and 37% on Hg2). Under 40 cm⁻¹ the fit can be off by tens of cm⁻¹, and can hide a weak instability.", "At 600 K its phonons are strongly damped. Heat then also shifts their frequencies, which is left out, and can change the value by a third or more.", "A separate calculation of its harmonic spectrum, by frozen waves, found no imaginary mode at its own wavevectors.", "The remaining notes are on the crystal's structure and ground state.", "In r²SCAN+rVV10, a gap as narrow as this crystal's is often half the real one, or less."]}, "run_times": {"this_property": ["Drawing of randomly displaced supercells: 1 s on 4 vCPUs (AMD EPYC).", "r²SCAN+rVV10 single point, 144 runs: from 14 s (24 atoms, 36 k-points) to 62 s (40 atoms, 60 k-points) on 16 vCPUs (AMD EPYC), summing to 64 min.", "phono3py and FourPhonon, phonon Boltzmann transport with three-phonon scattering and randomly sampled four-phonon processes, after a fit of force constants to given forces (8 atoms, 1,210 three-phonon q-points): 2.9 min on 16 vCPUs (AMD EPYC).", "Together these used 18 vCPU-hours."]}}